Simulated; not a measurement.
{"formula": "ZnNiO2", "space_group": "R-3m", "property": "infrared spectrum", "method": {"name": "r²SCAN+U (U = 2.4 eV on Ni), from the harmonic vibrations at Γ and the Born charges, with those charges from Berry phases, and with the electronic permittivity in HSE06", "program": "dft", "known_error": "In our tests of r²SCAN on 200 measured infrared and Raman lines of 41 crystals, half of the frequencies were within 1.6% and nine in ten within 7%, soft ones worst, but no intensity was compared with a measurement; none of those tests was on a magnet."}, "notes": ["By symmetry, the optical modes are A1g + Eg, seen in Raman spectra alone; and 2A2u + 2Eu, seen in infrared spectra alone.", "Only a few kinds of bond are examined in naming a mode's motion, so it may also stretch others.", "The lines are at their harmonic, transverse frequencies. Stability away from Γ wasn't calculated. Intensities are areas, averaged over directions and for a mole of the formula as it's written. A relative one has the largest as 100, and is null where symmetry forbids the line. Brackets give the direction of the field that is absorbed. Only the main shares of the kinetic energy are given.", "The remaining notes are on the crystal's structure and ground state.", "In our tests on oxides of divalent Mn or Ni, the gap in r²SCAN with a U was mostly too narrow, by up to 1.8 eV.", "r²SCAN+U can choose the wrong magnetic order, or give one to a crystal that really has none."], "caution": "Some of these results are doubtful; see the notes after them.", "values": {"infrared_active_lines": 4, "strongest_line_cm-1": 330, "its_intensity_km_per_mol": 1495, "total_intensity_km_per_mol": 2425, "highest_polar_longitudinal_frequency_cm-1": 578, "lines": [{"frequency_cm-1": 155, "symmetry": "Eu (⊥ c)", "relative_intensity": 7, "raman_active": false, "kinetic_energy": "Zn 56%, Ni 38%"}, {"frequency_cm-1": 284, "symmetry": "A2u (∥ c)", "relative_intensity": 30, "raman_active": false, "kinetic_energy": "Zn 51%, O 42%", "motion": "stretches Zn–O"}, {"frequency_cm-1": 287, "symmetry": "Eg", "relative_intensity": null, "raman_active": true, "kinetic_energy": "O 100%"}, {"frequency_cm-1": 330, "symmetry": "Eu (⊥ c)", "relative_intensity": 100, "raman_active": false, "kinetic_energy": "O 74%, Ni 24%", "motion": "stretches Ni–O and Zn–O"}, {"frequency_cm-1": 336, "symmetry": "A2u (∥ c)", "relative_intensity": 25, "raman_active": false, "kinetic_energy": "Ni 55%, O 38%", "motion": "stretches Ni–O"}, {"frequency_cm-1": 538, "symmetry": "A1g", "relative_intensity": null, "raman_active": true, "kinetic_energy": "O 100%", "motion": "stretches Zn–O and Ni–O"}]}, "structure": {"cell": {"a": 2.991, "c": 14.633}, "sites": [["Zn", "3a", 0, 0, 0], ["Ni", "3b", 0, 0, 0.5], ["O", "6c", 0, 0, 0.2488]], "relaxed_in": "r²SCAN+U (U = 2.4 eV on Ni)", "starting_structure": "a calculated one from the Alexandria database"}, "ground_state": {"method": "r²SCAN+U", "program": "dft", "energy_above_hull_meV_per_atom": 61, "magnetic_order": "antiferromagnetic"}, "notes_on_the_results": {"notes": ["The field's k-mesh was a little too coarse. So HSE06's response is corrected by half of the change that PBEsol+U shows from that mesh to a converged one, since HSE06's electronic permittivity changed by about that share in our tests. Uncorrected, the mean electronic permittivity is 4.65. In our tests HSE06's electronic permittivity was 5% below the measured one in MnO, and 7 to 25% below PBEsol+U's in four oxides.", "The Born charges, as means over directions and each element's atoms, are 2.47 for Zn, 2.13 for Ni and −2.30 for O."]}, "run_times": {"this_property": ["r²SCAN+U finite-difference Γ-point phonons with their ground state (8 atoms, 196 k-points, spin-polarised): 2.7 min on 16 vCPUs (AMD EPYC).", "r²SCAN+U single point with Berry-phase polarisation, 5 runs (8 atoms, 10×10×10 k-mesh, spin-polarised): 33 to 99 s each on 16 vCPUs (AMD EPYC), summing to 6.2 min.", "HSE06 single point (8 atoms, 100 k-points, spin-polarised): 12 s on 16 vCPUs (AMD EPYC).", "HSE06 DFPT permittivity and Born charges with their ground state (8 atoms, 100 k-points, spin-polarised): 18 min on 16 vCPUs (AMD EPYC).", "PBEsol+U single point, 2 runs (8 atoms, spin-polarised): 6 s (128 k-points) and 11 s (675 k-points) on 4 vCPUs (AMD EPYC).", "PBEsol+U single point with band energies, 2 runs (8 atoms, 675 k-points, spin-polarised): 10 s (bands at 17 k-points) and 14 s (bands at 89 k-points) on 4 vCPUs (AMD EPYC).", "PBEsol+U DFPT permittivity and Born charges with their ground state (8 atoms, 100 k-points, spin-polarised): 2.0 min on 4 vCPUs (AMD EPYC).", "PBEsol+U DFPT permittivity and Born charges with their ground state (8 atoms, 196 k-points, 448-point k-mesh for the field's response in a reduced basis, 3,360-point k-mesh for the sum of the electric susceptibility, spin-polarised): 4.2 min on 16 vCPUs (AMD EPYC).", "Together these used 8.4 vCPU-hours."]}}